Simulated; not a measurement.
{"formula": "LaCoRuB2", "space_group": "I-4m2", "property": "Mössbauer parameters", "of": {"nucleus": "99Ru"}, "method": {"name": "r²SCAN", "program": "dft", "known_error": "In our tests its isomer shifts missed 11 measured ones by 0.06 mm/s on average, of a range of 1.9."}, "notes": ["The parameters are for atoms at rest. Velocities are for the γ ray of 89.4 keV. The coupling is eQVzz, for the excited level's tabulated quadrupole moment Q of +231 mb (Stone, IAEA, INDC(NDS)-0833, 2021).", "The isomer shift is against Ru metal, from the density at the nucleus by a straight line that is fitted to the measured shifts of 11 sites. Four of those are complex ions, which we calculated in salts of our own choice. We haven't compared this nucleus's calculated couplings with measured ones.", "The remaining notes are on the crystal's structure and ground state.", "r²SCAN puts the magnetic metals Cr, Fe and Co too low in energy beside many of their compounds, so one that has been made can seem unstable, most of all where that element is among its competing phases."], "values": {"sites": {"Ru": {"isomer_shift_mm_per_s": 0.07, "quadrupole_coupling_mm_per_s": 1.12, "Vzz_1e21_V_per_m2": 14.5, "asymmetry": 0, "Vzz_axis": "along c"}}}, "structure": {"cell": {"a": 3.791, "c": 10.147}, "sites": [["La", "2a", 0, 0, 0], ["Co", "2c", 0, 0.5, 0.25], ["Ru", "2d", 0, 0.5, 0.75], ["B", "4e", 0, 0, 0.3268]], "relaxed_in": "r²SCAN", "starting_structure": "a calculated one from the Alexandria database"}, "ground_state": {"method": "r²SCAN", "program": "dft", "energy_above_hull_meV_per_atom": 34, "magnetic_order": "none"}, "notes_on_the_results": {"notes": ["By Löwdin's projections, Ru's d orbitals hold 7.25 electrons, and dxy + dx²−y² − (dxz + dyz)/2 − dz² is −0.19, with z along the axis of Vzz. These counts move charge from anions to cations, so they compare only between sites with like neighbours, and to about 0.03 electron. A positive imbalance makes Vzz more positive, but uneven p orbitals, which aren't counted, often outweigh it."]}, "run_times": {"this_property": ["r²SCAN single point with electric field gradients, 2 runs (5 atoms): 24 s (3,087 k-points) and 37 s (5,400 k-points) on 4 vCPUs (AMD EPYC).", "r²SCAN single point (5 atoms, 1,200 k-points): 24 s on 4 vCPUs (Intel Xeon).", "Together these used 5.7 vCPU-minutes."]}}